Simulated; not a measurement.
{"formula": "LaRu2Al2B", "space_group": "P4/mmm", "property": "plasma frequency and Fermi velocity", "method": {"name": "r²SCAN", "program": "The DFT code and BoltzTraP2 26.3.1", "known_error": "In our tests on 28 metals, its plasma frequencies missed the measured ones by 13% in the median and were mostly too high, most of all in the magnets Fe and FeSn, at 1.7 and 2.6 times the measured."}, "notes": ["BoltzTraP2 interpolated the bands from 468 irreducible k-points. The sums over the Fermi surface are at 300 K, without spin–orbit coupling. The plasma frequency is Drude's, unscreened. All electrons are taken to have one mean free path λ, which isn't calculated. Correlations that make electrons heavier are left out."], "values": {"plasma_frequency_eV": 3.08, "rms_fermi_velocity_1e5_m_per_s": 4.4, "resistivity_times_mean_free_path_1e-16_ohm_m2": 24.1, "lowest_plasma_frequency_eV": 2.77, "highest_plasma_frequency_eV": 3.63, "resistivity_times_mean_free_path_along_best_axis_1e-16_ohm_m2": 19.4, "resistivity_times_mean_free_path_along_worst_axis_1e-16_ohm_m2": 27.5}, "structure": {"cell": {"a": 4.213, "c": 5.68}, "sites": [["La", "1a", 0, 0, 0], ["Ru", "2e", 0, 0.5, 0.5], ["Al", "2h", 0.5, 0.5, 0.2498], ["B", "1b", 0, 0, 0.5]], "relaxed_in": "r²SCAN", "starting_structure": "a measured one from the Crystallography Open Database"}, "ground_state": {"method": "r²SCAN", "program": "dft", "energy_above_hull_meV_per_atom": 0, "magnetic_order": "none"}, "notes_on_the_results": {"notes": ["The plasma frequency is 2.77 eV in the ab plane and 3.63 along c, with a root mean square of 3.08.", "The resistivity times λ is 27.5 × 10⁻¹⁶ Ω m² in the ab plane and 19.4 along c, with a harmonic mean of 24.1."]}, "run_times": {"this_property": ["r²SCAN single point with band energies, 4 runs (6 atoms, 490 k-points): from 7 s (bands at 84 k-points) to 15 s (bands at 189 k-points) on 4 vCPUs, summing to 48 s.", "r²SCAN single point with band energies (6 atoms, 490 k-points, bands at 468 k-points): 4 s on 16 vCPUs (AMD EPYC).", "BoltzTraP2, band interpolation and Boltzmann transport, 3 runs (6 atoms): from 4 s (3 bands, 84 irreducible k-points) to 6 s (4 bands, 468 irreducible k-points) on 4 vCPUs (Intel Xeon), summing to 14 s.", "Together these used 5.2 vCPU-minutes."]}}